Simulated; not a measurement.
{"formula": "NiPdSi2", "space_group": "P2_1/m", "property": "pair of antisites", "of": {"defect": "Ni and Pd on each other's sites", "charge": 0}, "method": {"name": "r²SCAN supercell, relaxed in a fixed cell", "program": "dft", "known_error": "It wasn't checked against measurement; in seven tests a larger cell changed it by up to 0.34 eV, and may change it by more where the two atoms aren't neighbours or leave their sites."}, "notes": ["Two nearby atoms of unlike elements, from among Ni, Pd and Si, were exchanged in a supercell of 64 atoms that repeats every 10.4 Å, and all atoms were relaxed in the fixed cell.", "An element's sites are numbered in the order in which the structure lists them."], "caution": "The crystal's structure or ground state is in some doubt; see the notes after the results.", "values": {"energy_to_exchange_two_nearby_atoms_eV": 0.25}, "structure": {"cell": {"a": 5.359, "b": 3.41, "c": 5.86, "beta": 90.45}, "sites": [["Ni", "2e", 0.0071, 0.25, 0.3098], ["Pd", "2e", 0.5031, 0.25, 0.1958], ["Si", "2e", 0.1587, 0.25, 0.9208], ["Si", "2e", 0.704, 0.25, 0.578]], "relaxed_in": "r²SCAN", "starting_structure": "an ordered model of a disordered alloy, made by putting other elements into a structure from the Materials Project or the Crystallography Open Database and relaxing it with the learned potential PET-OMat"}, "ground_state": {"method": "r²SCAN", "program": "dft", "energy_above_hull_meV_per_atom": 38, "magnetic_order": "none"}, "notes_on_the_results": {"notes": ["The cheapest pair is Ni–Pd (2.78 Å), whose exchange takes 0.25 eV.", "The mean distance to the atoms that were nearest to each site goes from 2.36 to 2.45 Å with Pd on Ni's site (6 Si, which end at 2.34 to 2.55 Å) and from 2.49 to 2.43 Å with Ni on Pd's site (6 Si, which end at 2.33 to 2.60 Å).", "A learned potential (PET-OMat) gave DFT its first guesses, and found no other low minimum by pushing the atoms around this pair, leaving aside any in which it goes back. Also relaxed: Ni–Pd (2.75 Å), 0.02 eV higher. Further pairs were relaxed only with that potential, which puts Pd–Si1 (2.44 Å), Pd–Si1 (2.58 Å), Ni–Si1 (2.43 Å) and 5 more higher, though it can misrank them.", "The remaining notes are on the crystal's structure and ground state.", "Another structure of this formula, one from the Materials Project in space group Pmc2_1, lies 9 meV per atom below the crystal."]}, "run_times": {"this_property": ["The learned potential PET-OMat, relaxations of a supercell with an antisite pair (64 atoms, 10 defect positions): 49 s on 16 vCPUs (AMD EPYC).", "r²SCAN relaxation in a fixed cell, 3 runs (64 atoms, 3×3×3 k-mesh, 4 steps): 58 to 67 s each on 16 vCPUs (AMD EPYC), summing to 3.1 min.", "r²SCAN single point, 7 runs: from 14 s (8 atoms, 1,440 k-points) to 3.0 min (64 atoms, 180 k-points) on 16 vCPUs (AMD EPYC), summing to 13 min.", "r²SCAN single point (8 atoms, 216 k-points): 10 s on 4 vCPUs (AMD EPYC).", "Together these used 4.5 vCPU-hours.", "Its runs, timed or not, include those on the perfect crystal."]}}